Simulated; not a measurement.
{"formula": "(NH4)2NaRh(NO2)6", "space_group": "Fm-3", "property": "band gap", "method": {"name": "HSE06, without phonons or spin–orbit coupling, but for the values that name the coupling", "program": "dft", "known_error": "In our tests on 13 compounds of Ru, Rh or Os without moments, to which it gave under 2.3 eV, HSE06's gap was always wider than the measured one, by 0.35 eV on average."}, "notes": ["If this gap lies between the filled and the empty d levels of Rh, excitations within that shell can absorb light far below it.", "HSE06's band edges were sought on its k-mesh, at points where the ground state's bands lie at or near their edges, and where its own levels pointed to a narrower gap. So a place that symmetry doesn't fix is usually taken from those bands, and is only rough.", "Coordinates of k are in the reciprocal axes of the conventional cell."], "values": {"band_gap_eV": 4.48, "gap_type": "indirect", "valence_top_at": "L", "conduction_bottom_at": "X", "least_direct_gap_eV": 4.56, "least_direct_gap_at": "near k = (0.56, 0.44, 0.11)", "band_gap_with_spin_orbit_eV": 4.47}, "structure": {"cell": {"a": 10.509}, "sites": [["Na", "4a", 0, 0, 0], ["Rh", "4b", 0.5, 0.5, 0.5], ["N", "8c", 0.25, 0.25, 0.25], ["N", "24e", 0.3039, 0, 0], ["H", "32f", 0.306, 0.306, 0.306], ["O", "48h", 0, 0.1018, 0.2451]], "relaxed_in": "r²SCAN", "starting_structure": "a calculated one from the Materials Project"}, "ground_state": {"method": "r²SCAN", "program": "dft", "energy_above_hull_meV_per_atom": 185, "band_gap_eV": 3.06, "magnetic_order": "none"}, "notes_on_the_results": {"notes": ["The gap with spin–orbit coupling is HSE06's, less the 0.01 eV that the coupling takes from the gap in r²SCAN on this structure."]}, "run_times": {"this_property": ["HSE06 single point with band energies (30 atoms, 16 k-points, bands at 2 k-points): 15 s on 16 vCPUs (AMD EPYC).", "r²SCAN+SOC single point with band energies (30 atoms, 3×3×3 k-mesh, with a search for the band edges over many further k-points): 8 s on 16 vCPUs (AMD EPYC).", "Together these used 6.1 vCPU-minutes.", "Of these, the runs added for a study of the band edges with spin–orbit coupling (methods run: r²SCAN+SOC) used 2.1 vCPU-minutes.", "A calculation may also rest on runs that weren't added for it."]}}